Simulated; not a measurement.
{"formula": "Ba3Cu2Al2F16", "space_group": "P2_1", "property": "piezoelectric response", "method": {"name": "r²SCAN, from the Berry phases and stresses of strained cells, the Born charges and the vibrations at Γ, at 0 K, with those charges from Berry phases, and with the electronic permittivity in HSE06, in its magnetic order", "program": "dft", "known_error": "In our tests of r²SCAN on three crystals like wurtzite, d₃₃ was 2 to 20% from the measured one, and a soft crystal's coefficients, or those whose electrons' and atoms' parts largely cancel, can be much further off; none of those tests was on a magnet."}, "notes": ["Perturbation theory here doesn't take r²SCAN with spin, so the electronic permittivity, on which k² and g rest in part, is HSE06's. In our tests HSE06's electronic permittivity was 5% below the measured one in MnO, and 7 to 25% below PBEsol+U's in four oxides.", "The coefficients are the independent ones of one domain, in Voigt's notation, with x along a and y in the plane of a and b. e is for a held strain, and d for a free crystal. Both change sign in the inverted crystal.", "The remaining notes are on the crystal's structure and ground state.", "r²SCAN can choose the wrong magnetic order, or give one to a crystal that really has none."], "caution": "Some of these results are doubtful; see the notes after them.", "values": {"largest_longitudinal_e_C_per_m2": null, "largest_longitudinal_d_pC_per_N": null, "largest_shear_d_pC_per_N": null, "size_of_hydrostatic_d_pC_per_N": null, "largest_longitudinal_g_mV_m_per_N": null, "largest_thickness_coupling_k2_percent": null, "largest_shear_thickness_coupling_k2_percent": null, "largest_clamped_film_e31f_C_per_m2": null, "largest_harvesting_figure_GPa": null, "e_C_per_m2": null, "d_pC_per_N": null}, "structure": {"cell": {"a": 7.342, "b": 5.305, "c": 15.983, "beta": 96.51}, "sites": [["Ba", "2a", 0.165, 0, 0.1146], ["Ba", "2a", 0.2532, 0.0716, 0.53], ["Ba", "2a", 0.3111, 0.019, 0.8163], ["Cu", "2a", 0.2157, 0.5481, 0.3047], ["Cu", "2a", 0.4375, 0.0726, 0.3291], ["Al", "2a", 0.0804, 0.5816, 0.6593], ["Al", "2a", 0.33, 0.5256, 0.9755], ["F", "2a", 0.0337, 0.3868, 0.3663], ["F", "2a", 0.0518, 0.6318, 0.2099], ["F", "2a", 0.0571, 0.6328, 0.7675], ["F", "2a", 0.1022, 0.56, 0.5464], ["F", "2a", 0.1379, 0.9282, 0.3623], ["F", "2a", 0.1435, 0.7358, 0.9471], ["F", "2a", 0.1851, 0.2585, 0.956], ["F", "2a", 0.2089, 0.2995, 0.678], ["F", "2a", 0.2925, 0.7644, 0.6707], ["F", "2a", 0.3015, 0.5362, 0.0841], ["F", "2a", 0.367, 0.2534, 0.2307], ["F", "2a", 0.3893, 0.3945, 0.3894], ["F", "2a", 0.4001, 0.5148, 0.8727], ["F", "2a", 0.4057, 0.7614, 0.2632], ["F", "2a", 0.4699, 0.8206, 0.9925], ["F", "2a", 0.4997, 0.4195, 0.5674]], "relaxed_in": "r²SCAN", "starting_structure": "a measured one from the Crystallography Open Database"}, "ground_state": {"method": "r²SCAN", "program": "dft", "energy_above_hull_meV_per_atom": 0, "magnetic_order": "ferrimagnetic"}, "notes_on_the_results": {"notes": ["The numbers that follow are only as calculated, and are too unsure to count as results. A small error in the forces would change the coefficients e by more than a quarter, mostly through the vibration at 18 cm⁻¹. That vibration's kinetic energy is 83% F and 11% Ba.", "Piezoelectric stress coefficients, with x along a and y in the plane of a and b: e₁₄ = 0.28, e₁₆ = 0.07, e₂₁ = 0.16, e₂₂ = −0.15, e₂₃ = 0.07, e₂₅ = 0.18, e₃₄ = −0.21 and e₃₆ = 0.11 C/m². Strain coefficients, for a free crystal, as calculated but too unsure to count: d₁₄ = 14.4, d₁₆ = 2.0, d₂₁ = 2.4, d₂₂ = −3.0, d₂₃ = 0.9, d₂₅ = 6.5, d₃₄ = −11.1 and d₃₆ = 4.9 pC/N.", "Elastic constants, with the atoms free and no field: C₁₁ = 97.4, C₁₂ = 44.9, C₁₃ = 43.0, C₂₂ = 104, C₂₃ = 48.7, C₃₃ = 98.6, C₄₄ = 19.4, C₅₅ = 26.6, C₆₆ = 25.2, C₁₅ = 3.8, C₂₅ = 1.3, C₃₅ = 2.7 and C₄₆ = 1.0 GPa.", "The longitudinal e is largest in size along (x, y, z) = (−0.38, 0.65, 0.66), at −0.30 C/m². Of that, +0.01 comes from the electrons with the atoms held, and −0.31 from the atoms' shifts.", "The coupling k² of a plate's longitudinal thickness vibration is too unsure to count as a result, since a strain or a vibration is so soft that a small error in its stiffness would change it by more than a quarter. A shear thickness vibration's k² is too unsure to count as a result, since a small error in the forces would change it by more than a quarter.", "In a film that its substrate holds in the plane, the transverse coefficient e₃₁,f, which is the charge on its faces for a stretch in the plane, is up to 0.47 C/m² in size, with the film's normal along (x, y, z) = (−0.61, 0.48, 0.63). With that normal, e₃₁,f is +0.47 C/m² for a stretch along (x, y, z) = (0.23, −0.65, 0.72), against +0.11 for one across that. Of the +0.47, −0.02 comes from the electrons with the atoms held, and +0.49 from the atoms' shifts. Its square over the permittivity is too unsure to count as a result, since a small error in the forces would change that by more than a quarter.", "The strain coefficients d are too unsure to count one by one, since together they would change by more than a quarter with C₁₁, C₂₂, … C₆₆ each 1 GPa stiffer and the vibrations stiffer by their likely error. Most of that change comes from the vibrations, the lowest of which is at 18 cm⁻¹. So stiffened, the largest longitudinal d would be 3.9 pC/N, a plate's largest voltage coefficient g would be 51.5 mV m/N and the largest shear coefficient would be 8.3 pC/N. The hydrostatic coefficient, which is the polarisation that an equal pressure on all sides gives, is less sensitive, and is 0.4 pC/N in size. For a field along the polar axis, in whichever sense gives the larger result, the least of the three principal strain coefficients is −3.0 pC/N.", "Those oversensitive figures came out as follows: the longitudinal k² 1.3%, the shear k² 6.0%, e₃₁,f²/ε 2.7 GPa, the largest longitudinal d 7.5 pC/N, a plate's largest g 91.3 mV m/N and the largest shear coefficient 16.4 pC/N.", "The lowest vibration at Γ, at 18 cm⁻¹, is too near zero to tell whether the crystal would distort.", "A comparison in PBEsol, with a U of 7 eV on Cu, on the crystal relaxed again, gave no result. The lowest vibration at Γ has a frequency of 13i cm⁻¹, which is within its error of zero, so the calculation can't tell whether the crystal would distort. That vibration's kinetic energy is 84% F and 10% Ba. That relaxation, and any run in PBEsol with phonons or Berry phases, count in this record's times, but not in its values.", "The remaining notes are on the crystal's structure and ground state.", "Its opposed Cu moments are equal, as in an antiferromagnet, and it counts as ferrimagnetic only because no symmetry relates their sites.", "Without a U, the gap in r²SCAN of a compound with moments on an open d shell can be several times too narrow."]}, "run_times": {"this_property": ["r²SCAN finite-difference Γ-point phonons with their ground state (46 atoms, 32 k-points, spin-polarised): 60 min on 16 vCPUs (AMD EPYC).", "r²SCAN single point with Berry-phase polarisation, 148 runs (46 atoms, spin-polarised): from 54 s (48 k-points) to 3.7 min (105 k-points) on 16 vCPUs, summing to 3.3 h.", "HSE06 single point (46 atoms, 8 k-points, spin-polarised): 1.9 min on 16 vCPUs (AMD EPYC).", "HSE06 DFPT permittivity and Born charges with their ground state (46 atoms, 8 k-points, further k-points of its own for the field's response, spin-polarised): 13 min on 32 vCPUs (AMD EPYC).", "PBEsol+U single point, 3 runs (46 atoms, spin-polarised): from 26 s (18 k-points) to 77 s (60 k-points) on 16 vCPUs (AMD EPYC), summing to 2.1 min.", "PBEsol+U search for the lowest filling of the orbitals (46 atoms, 6 k-points, spin-polarised, light settings): 3.0 min on 4 vCPUs (AMD EPYC).", "PBEsol+U relaxation (46 atoms, 18 k-points, spin-polarised, 6 steps): 45 s on 16 vCPUs (AMD EPYC).", "PBEsol+U single point with band energies, 2 runs (46 atoms, 60 k-points, spin-polarised): 1.8 min (bands at 26 k-points) and 2.4 min (bands at 60 k-points) on 16 vCPUs (AMD EPYC).", "PBEsol+U DFPT Γ-point phonons, permittivity and Born charges with their ground state (46 atoms, 18 k-points, further k-points of its own for the field's response, spin-polarised): 10 min on 16 vCPUs (AMD EPYC).", "Together these used 81 vCPU-hours."]}}